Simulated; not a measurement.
{"step": "TaH2(Cp)* → TaH(Cp)* + H*", "abbreviations": {"Cp": "cyclopentadienyl, C5H5"}, "face": "ε-TaN(10-11)", "about": "Part of a network of reactions for the thermal atomic layer deposition of TaN on itself. The slab was cut from the crystal at rev-vdW-DF2's lattice (a = 5.210, c = 2.913 Å), and is 9.2 Å thick, with its lowest 58% of atoms held and N outermost. In rev-vdW-DF2 it had the lowest surface energy of 12 endings with the film's own formula, of 4 low-index faces that aren't polar, each in its smallest cell. In rev-vdW-DF2's tests of this slab with Cl, CO and an adatom, a finer k-mesh than the energies' moved an energy of adsorption by up to 0.02 eV (0.7%), a wider cell (where the site was the same) by 0.006 eV (0.3%), and more held layers by 0.03 eV (1.1%), where the percentages are of those energies' mean size. Vibrations are taken on a rigid slab, so by the reduced mass the stretch of a bond to one of its N, other than H's, can be a quarter or more too low. The film is taken to be this form of the crystal, though it may grow in another, or be amorphous.", "method": "Plane-wave PAW DFT in our DFT code. rev-vdW-DF2 made the structures and vibrations, from starts that learned potentials proposed, and r²SCAN+rVV10, optB88-vdW and RPBE are single points on those structures. optB88-vdW is close kin to rev-vdW-DF2, so their agreement shows little, and RPBE has no dispersion, so it binds large fragments too weakly. A star marks what is adsorbed. Each fragment is alone in its cell on a clean face, where a film that grows is crowded and rough. Energies are electronic, with no zero-point energy unless they say so. The slab is Ta48N48, with its lowest 56 atoms held, in a cell of 1.12 nm² by 25 Å, with a dipole correction. Its k-mesh is 2×2 shifted for structures and 3×3 shifted for energies, which are extrapolated from a Gaussian smearing of 0.2 eV. Each energy had a search for lower electronic states. rev-vdW-DF2's also tested for a magnet, and the other methods have spin only where it found one. Wavenumbers are with the slab held still, so by the reduced mass the stretch of a bond to one of its atoms is too low, by up to about half where that atom is much the lighter. Reactants and products are each at their lowest found, and apart, from runs that aren't among those timed here. Atoms count as bonded within 1.22 times the sum of their covalent radii plus 0.1 Å, and hollows of different stacking aren't told apart.", "search": "The learned potential PET-MAD began 18 scans and 40 guesses with the bonds half made, and refined the lowest, which it also tried at 24 other places. Another learned potential climbed from 32 copies of the lowest tops. DFT tried 4 of the lowest paths, and a lower one may exist. Moves between sites and conformers are taken to be faster than the step. One calculator jumped between all these structures, which is the likely cause of any warning on its trajectory's energy.", "known_errors": ["Against 15 barriers of small molecules on Ru, Rh, Ir and NiAl, derived from measurements (three are those of functionals that match molecular beams, one of them RPBE), the mean absolute error was 0.41 eV (46% of the mean size) in rev-vdW-DF2, 0.50 (55%) in r²SCAN+rVV10, 0.35 (39%) in optB88-vdW and 0.16 (18%) in RPBE. On average rev-vdW-DF2 put the 7 from the gas 0.56 eV (77%) too low, the 5 splittings on the surface 0.29 eV (31%) too low and the 3 recombinations 0.28 eV (22%) too high. In rev-vdW-DF2, 29 differences between them of over 0.2 eV (0.87 on average) were 58% off, and 86% had the right sign. So rev-vdW-DF2 missed our pass mark (0.2 eV and 25%, with differences under 50% off and 85% right in sign). RPBE met it. Trends between faces are barely tested. No measured case had a halogen, a precursor or a large ligand, or was on Mo or a silicide.", "In all 26 whole reactions that were checked against tabulated enthalpies (of metal halides, carbonyls and RuO₄), all four methods put the way from the gaseous precursor to the film too far uphill, by a mean 1.6 to 1.9 eV a molecule (47% to 57% of the mean size). Their spread doesn't show this error, and how it's shared among the steps is unknown.", "A random 162 steps were searched again on PET-MAD alone, about three times as hard and from another seed. In rev-vdW-DF2 its top was over 0.1 eV lower (about 14% of a typical barrier) in 24, and that much higher in 11. Only 10 of the lower ones were converged saddles that lead to the products, and those were at most 0.5 eV lower.", "As a test of the program alone, VASP made r²SCAN+rVV10 single points on the same structures for 1099 steps of smaller fragments without spin. Its barriers differed from our DFT code's by a mean 0.004 eV (0.6% of their mean size), and by at most 0.03."], "outcome": "The top is a saddle that was converged on DFT's forces, with a negative curvature along its mode. DFT relaxations from its two sides gave the structures before and after it. Those could stop at 0.05 eV/Å, so either may be a shelf and no true minimum.", "top_above_the_reactants_eV": {"rev-vdW-DF2": 0.66, "r²SCAN+rVV10": 0.72, "optB88-vdW": 0.69, "RPBE": 0.71, "range": "0.06 eV, 9% of their mean size (0.06 eV without RPBE)"}, "reaction_energy_eV": {"rev-vdW-DF2": -0.02, "r²SCAN+rVV10": -0.01, "optB88-vdW": -0.02, "RPBE": 0.01, "range": "0.03 eV, of values near zero (0.01 eV without RPBE)", "signs": "too near zero to tell"}, "rates": {"about": "By transition-state theory, at kT/h over the highest in free energy of the top and the two sides, with no tunnelling, diffusion or count of equivalent paths. Where two fragments meet, a constant is per site, and is to be multiplied by both coverages. The adsorbate's atoms vibrate harmonically on a rigid slab, with imaginary modes and those under 50 cm⁻¹ raised to that, which understates the entropy of what is loosely bound.", "°C": [200, 300, 400], "forward": {"rev-vdW-DF2_zero_point_change_to_the_top_eV": -0.12, "rev-vdW-DF2_prefactor_over_the_top_at_300_°C_per_s": "1.5e+13", "log10_rate_constant_per_s": {"rev-vdW-DF2": [7.4, 8.5, 9.2], "r²SCAN+rVV10": [6.8, 7.9, 8.8], "optB88-vdW": [7.0, 8.2, 9.0], "RPBE": [6.8, 8.0, 8.8], "range": [0.6, 0.6, 0.4], "range_without_RPBE": [0.6, 0.6, 0.4]}}, "backward": {"rev-vdW-DF2_zero_point_change_to_the_top_eV": -0.09, "rev-vdW-DF2_prefactor_over_the_top_at_300_°C_per_s": "1.1e+13", "log10_rate_constant_per_s": {"rev-vdW-DF2": [6.7, 7.9, 8.7], "r²SCAN+rVV10": [6.2, 7.5, 8.3], "optB88-vdW": [6.4, 7.6, 8.5], "RPBE": [6.4, 7.7, 8.5], "range": [0.5, 0.4, 0.4], "range_without_RPBE": [0.5, 0.4, 0.4]}}}, "in_rev-vdW-DF2": {"apart": {"TaH2(Cp)*": "Ta to 2 N and 4 Ta; H to 1 Ta (×2)", "TaH(Cp)*": "Ta to 2 N and 4 Ta; H to 1 Ta", "H*": "H to 2 Ta"}, "along_the_path": {"before": {"eV_against_the_top_on_the_structures_mesh": -0.44, "parting_Ta1–H13_Å": 1.89, "bonded": "Ta to 2 N and 4 Ta; H to 1 Ta (×2)"}, "top": {"eV_against_the_top_on_the_structures_mesh": 0.0, "parting_Ta1–H13_Å": 2.63, "bonded": "Ta to 2 N and 4 Ta; H to 2 Ta (×2)"}, "after": {"eV_against_the_top_on_the_structures_mesh": -0.07, "parting_Ta1–H13_Å": 3.1, "bonded": "Ta to 2 N and 4 Ta; H to 2 Ta; H to 3 Ta"}}, "at_the_top": {"bonds_to_the_slab_Å": {"Ta1–N(s)": [2.08, 2.14], "Ta1–Ta(s)": [2.87, 2.9, 3.14, 3.24], "H12–Ta(s)": [2.04, 2.27], "H13–Ta(s)": [1.99, 2.15]}, "own_bonds_Å": {"Ta1–C2": 2.42, "Ta1–C4": 2.39, "C2–C4": 1.43, "Ta1–C6": 2.37, "C4–C6": 1.43, "Ta1–C8": 2.4, "C6–C8": 1.44, "Ta1–C10": 2.44, "C2–C10": 1.42, "C8–C10": 1.42, "Ta1–H12": 1.91}, "bader_charge_e": 0.05, "bader_charges_e": {"Ta1": 1.55, "C2": -0.15, "C4": -0.16, "C6": -0.18, "C8": -0.16, "C10": -0.13}, "work_function_eV": {"clean": 4.28, "with_it": 3.92}, "d_band_centre_of_the_bonded_atoms_when_clean_eV": 0.95, "largest_move_of_a_slab_atom_Å": 0.17, "wavenumbers_cm-1": "473i 44 50 63 117 141 156 298 319 323 591 595 624 769 772 791 808 821 831 850 879 991 996 1046 1049 1076 1103 1236 1242 1339 1351 1353 1408 1414 3132 3137 3148 3151 3159", "structure_Å": "Ta1 0.00 0.00 1.02; C2 0.47 -0.79 3.26; H3 1.05 -1.70 3.41; C4 1.01 0.53 3.12; H5 2.07 0.79 3.17; C6 -0.07 1.42 2.91; H7 -0.01 2.50 2.78; C8 -1.29 0.66 2.94; H9 -2.30 1.05 2.83; C10 -0.94 -0.70 3.16; H11 -1.63 -1.54 3.20; H12 1.36 -1.29 0.67; H13 1.78 1.82 0.36; Ta(s) -1.68 0.01 -1.30; Ta(s) 0.31 2.56 -0.78; Ta(s) 0.32 -2.62 -0.84; N(s) 0.37 0.50 -0.96; Ta(s) 2.47 -0.02 -0.49; N(s) -1.19 -1.53 0.13"}}, "run_times": ["a search for a fragment's poses with the learned potential PET-MAD (109 atoms): 1,049 s on 16 vCPUs (Intel Xeon).", "a search for a step's saddles with the learned potential PET-MAD (109 atoms): 419 s on 16 vCPUs (AMD EPYC).", "rev-vdW-DF2 search for a saddle and its ends in our DFT code, with the learned potential PET-MAD choosing the steps, 2 runs (109 atoms): 3,296 to 6,585 s each on 16 vCPUs (Intel Xeon).", "rev-vdW-DF2 relaxation of a slab in our DFT code (96 atoms): 72 s on 16 vCPUs (AMD EPYC).", "rev-vdW-DF2 single point on a slab in our DFT code, with a search for lower electronic states, 3 runs (96 to 109 atoms): 51 to 1,137 s each on 16 vCPUs (Intel Xeon).", "r²SCAN+rVV10 single point on a slab in our DFT code, with a search for lower electronic states, 2 runs (96 to 109 atoms): 265 to 514 s each on 16 vCPUs (AMD EPYC, Intel Xeon).", "optB88-vdW single point on a slab in our DFT code, with a search for lower electronic states, 2 runs (96 to 109 atoms): 78 to 156 s each on 16 vCPUs (AMD EPYC, Intel Xeon).", "RPBE single point on a slab in our DFT code, with a search for lower electronic states, 2 runs (96 to 109 atoms): 102 to 153 s each on 16 vCPUs (AMD EPYC, Intel Xeon).", "searches for saddles and their ends with a learned potential, and not DFT (109 atoms): 11 s on one shared H100.", "rev-vdW-DF2 force constants of an adsorbate by finite differences in our DFT code, 3 runs (109 atoms): 1,152 to 1,870 s each on 16 vCPUs (Intel Xeon)."]}